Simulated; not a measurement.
{"formula": "MnCoGe", "space_group": "P3m1", "property": "vacancy", "of": {"defect": "Mn vacancy", "charge": 0}, "method": {"name": "r²SCAN supercell, relaxed in a fixed cell", "program": "dft", "known_error": "In 25 pure metals the vacancy's energy was 0.3 eV from the measured one on average and up to 1.1 eV off; no alloy or metallic compound was checked, and of magnetic compounds only two oxides, whose O vacancies were 0.3 and 0.9 eV too high."}, "notes": ["An element's sites are numbered in the order in which the structure lists them.", "The remaining notes are on the crystal's structure and ground state.", "r²SCAN puts the magnetic metals Cr, Fe and Co too low in energy beside many of their compounds, so one that has been made can seem unstable, most of all where that element is among its competing phases.", "r²SCAN can give a metal moments that are too large, or that the real one lacks, and can choose the wrong order.", "r²SCAN's large moments on Mn made several metals' volumes over 5% too large in our tests."], "caution": "Some of these results are doubtful; see the notes after them.", "values": {"formation_energy_with_its_atom_put_in_its_element_eV": null, "element_as": null, "change_of_net_moment_muB": null}, "structure": {"cell": {"a": 4.05, "c": 5.414}, "sites": [["Mn", "1a", 0, 0, 0], ["Mn", "1a", 0, 0, 0.4982], ["Co", "1b", "1/3", "2/3", 0.218], ["Co", "1c", "2/3", "1/3", 0.7158], ["Ge", "1b", "1/3", "2/3", 0.7558], ["Ge", "1c", "2/3", "1/3", 0.2599]], "relaxed_in": "r²SCAN", "starting_structure": "a calculated one from the Materials Project"}, "ground_state": {"method": "r²SCAN", "program": "dft", "energy_above_hull_meV_per_atom": 66, "magnetic_order": "antiferromagnetic", "kind_of_order_is_decided_in_this_method": false}, "notes_on_the_results": {"notes": ["Another defect let the crystal relax to a form that is 13 meV per atom lower, so the crystal is unstable at 0 K.", "Its energy isn't settled. It changes the moments of atoms over 5.4 Å away by up to 0.5 μB, so the supercell has left the crystal's magnetic state. In a supercell of 84 atoms that repeats every 10.7 Å, the calculation gave 0.26 eV for the vacancy on Mn2, against antiferromagnetic δ-Mn (space group Im-3m, lower in r²SCAN than its usual form). The vacancy is set against the supercell relaxed without it, which lies 0.13 eV under the undistorted crystal. The cell's net moment changed by 6.31 μB. A lone vacancy's energy in this crystal may be very different, so nothing here counts as a value. A learned potential (PET-OMat) gave DFT its first guess.", "The remaining notes are on the crystal's structure and ground state.", "The crystal's structure is within 0.1 Å of space group P6_3mc.", "The crystal's relaxation began in space group P6_3/mmc with 6 atoms in the primitive cell, and didn't keep that symmetry.", "The crystal lies 66 meV per atom above another structure of this formula, one built by analogy with a form of MnRhGe, in space group Ima2.", "Another structure of this formula, one from the Materials Project in space group Pnma, lies 45 meV per atom below the crystal.", "The magnetic order is undecided, since the lowest states are too close to rank with confidence.", "Against the structure on which the magnetic orders were first compared, the lowest one's relaxation strains the crystal by up to 1.4% and shifts atoms by up to 0.14 Å."]}, "run_times": {"this_property": ["The learned potential PET-OMat, relaxations of a supercell with a vacancy (83 atoms, 2 defect positions): 44 s on 16 vCPUs (AMD EPYC).", "r²SCAN relaxation in a fixed cell, 6 runs (18 k-points, spin-polarised): from 2.8 min (83 atoms, 6 steps) to 51 min (83 atoms, 26 steps) on 16 vCPUs, summing to 2.3 h.", "r²SCAN single point, 3 runs (spin-polarised): from 2.1 min to 4.4 min (both of those: 83 atoms, 18 k-points) on 16 vCPUs, summing to 8.9 min.", "r²SCAN single point (12 atoms, 126 k-points, spin-polarised): 1.9 min on 4 vCPUs (Intel Xeon Platinum 8259CL).", "r²SCAN single point (83 atoms, 180 k-points, spin-polarised): 19 min on 32 vCPUs (Intel Xeon).", "r²SCAN single point (84 atoms, 180 k-points, spin-polarised): 40 s on one H100 GPU.", "Together these used 50 vCPU-hours and 40 s of an H100.", "Its runs, timed or not, include those on the perfect crystal, but not any shared ones behind its element's energy."]}}